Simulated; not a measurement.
{"formula": "K2TbYTe4", "space_group": "P2/m", "property": "refractive index and optical absorption", "method": {"name": "r²SCAN+rVV10 by independent particles, moved to HSE06's gap, without excitons, local fields, phonons or spin–orbit coupling", "program": "our DFT code", "known_error": "We have no test with 4f electrons held in the core, and in our tests on 54 other crystals with direct gaps over 1.2 eV, it missed the refractive index measured below the gap by 3% on average."}, "notes": ["If p, d or f levels of Te form a band edge, spin–orbit coupling mixes them, which can brighten a weak or forbidden transition, though not one that parity forbids. The 4f electrons of Tb are held in the core, so every transition from or to them is missing, and the real crystal can absorb light below these onsets.", "The onsets share the error of HSE06's gap. In our tests on six semiconductors with 4f electrons in the core, HSE06's gap was narrower than the measured one, mostly an edge of absorption, by 0.35 eV on average and by up to 0.6.", "The remaining notes are on the crystal's structure and ground state.", "Tb is calculated as trivalent, with its 4f electrons held in the core, so their moment and levels are left out. Its PAW file is pslibrary's, regenerated with an added f projector that was set by agreement with VASP.", "The gap in r²SCAN+rVV10 is typically 20 to 30% too narrow, by our tests.", "With spin–orbit coupling a gap in r²SCAN+rVV10 is usually too narrow, so it needn't be nearer the real one than the gap without.", "The ground state's values with spin–orbit coupling are our DFT code's without it, plus the changes that VASP finds in r²SCAN, since our DFT code can't add it with our PAW files that hold 4f electrons in the core."], "caution": "Some of these results are doubtful; see the notes after them.", "structure": {"cell": {"a": 7.736, "b": 4.467, "c": 8.502, "beta": 107.66}, "sites": [["K", "1a", 0, 0, 0], ["K", "1e", 0.5, 0.5, 0], ["Tb", "1f", 0, 0.5, 0.5], ["Y", "1g", 0.5, 0, 0.5], ["Te", "2m", 0.2378, 0, 0.7123], ["Te", "2n", 0.263, 0.5, 0.288]], "relaxed_in": "r²SCAN+rVV10", "starting_structure": "a calculated one from the Alexandria database"}, "values": {"refractive_index_at_long_wavelengths": 2.49, "electronic_permittivity": 6.21, "refractive_index_at_589_nm": 2.79, "refractive_index_at_589_nm_by_polarisation": {"perpendicular to the ab plane": 2.58, "along a": 2.89, "along b": 2.89}, "birefringence_at_long_wavelengths": 0.168, "birefringence_at_589_nm": 0.305, "abbe_number": null, "onset_of_direct_absorption_at_1_per_μm_eV": 2.87, "onset_above_band_gap_eV": 0.94, "onset_of_direct_absorption_at_10_per_μm_eV": 2.93, "direct_absorption_at_589_nm_per_μm": 0.0085, "efficiency_of_an_ideal_solar_cell_0.5_μm_thick_by_direct_absorption_percent": 4.2}, "ground_state": {"method": "r²SCAN+rVV10", "program": "our DFT code", "energy_above_hull_meV_per_atom": 0, "magnetic_order_without_4f_moments": "none"}, "notes_on_the_results": {"notes": ["Every transition is moved up by 0.37 eV, which makes the least direct gap 1.93 eV, as in HSE06. That is also its band gap.", "The transition across r²SCAN+rVV10's least direct gap, at Γ, is forbidden or nearly so: its Kane energy 2|p|²/m is under 0.01 eV. The first transition at that point whose mean Kane energy is 1 eV or more lies 0.97 eV higher.", "Direct absorption that is under 1 per μm, but can still matter in a thick piece, begins at the least direct gap of 1.93 eV.", "The polarisations' onsets lie close together: their spread, from where one reaches 1 per μm to where all do, is 0.08 eV.", "Up to 9 eV, the mean ε₂, smoothed by 0.1 eV, has peaks of 12 at 3.2 eV, 9.3 at 5.3 eV and 8.5 at 6.3 eV.", "Light of 589 nm lies above the direct gap, so the index there is the real part of a complex one, which we haven't tested and which can change fast with the wavelength. The mean index rises by 0.3650 from 656 to 486 nm, for an Abbe number of 4.9, which doesn't count, since the crystal absorbs at or near those wavelengths.", "Sunlight (AM1.5G) offers 16.2 mA/cm² above the band gap of 1.93 eV, of which a film 500 nm thick on a mirror, with no reflection at its front, absorbs 2.9. With only the radiative loss of a perfect absorber with that gap, a film's efficiency would be 4.2%.", "Spin–orbit coupling, which is left out, narrows the least direct gap by an estimated 0.30 eV, and may move the onsets by as much. The absorption at 589 nm could then be much stronger. A solar cell's efficiency could be far from this one.", "The remaining notes are on the crystal's structure and ground state.", "The ground state's band edges weren't searched for again with spin–orbit coupling, so its gap with that may be too wide."]}, "run_times": {"this_property": ["Our DFT code, HSE06 single point with band energies (8 atoms, 45 k-points, bands at 4 k-points): 2.7 min on 16 vCPUs (Intel Xeon).", "Our DFT code, r²SCAN+rVV10 single point with independent-particle optics (8 atoms, 60 k-points, 30-point k-mesh for the optics, 111 bands, k·p interpolation between the k-points): 80 s on 4 vCPUs (Intel Xeon).", "Our DFT code, r²SCAN+rVV10 single point with independent-particle optics (8 atoms, 60 k-points, 1 k-point for the optics, 27 empty bands): 42 s on 4 vCPUs (Intel Xeon).", "Together these used 51 vCPU-minutes."]}}